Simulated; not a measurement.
{"formula": "W3MnIr4", "space_group": "I4/mmm", "property": "magnetocrystalline anisotropy and orbital moments", "method": {"name": "r²SCAN with spin–orbit coupling, in the projected form, by second variation, summed by tetrahedra", "program": "dft", "known_error": "On 20 ferromagnetic metals in our tests, given their measured structures and orders, it had the measured easy direction for 16 and the anisotropy constant within a factor of two for 10, but another order can reverse its sign. r²SCAN has no unique form for spins that can tilt. On 60 random magnets with small cells, in the DFT code but with smearing, older PAW data and coarser k-meshes, the spin–orbit part in its multicollinear form, which we trust less, differed from the projected form's by a median of 21%, and had the other sign for 6. In the projected form, second variation came within 10% of self-consistent runs for 56 of the 58 of those that had both."}, "notes": ["In the calculated order, spins are opposed in all of the Mn–Mn pairs at 3.91 Å and in none at 5.53 Å. The real crystal's pattern can be another.", "With so heavy an element, second variation can be a third off a self-consistent result.", "The anisotropy is for 0 K, and includes the dipolar energy. We haven't tested the orbital moments against measurements.", "An element's sites are numbered as they come in the structure.", "The remaining notes are on the crystal's structure and ground state.", "r²SCAN can give a metal moments that are too large, or that the real one lacks, and can choose the wrong order."], "structure": {"cell": {"a": 3.909, "c": 15.265}, "sites": [["W", "2a", 0, 0, 0], ["W", "4e", 0, 0, 0.2541], ["Mn", "2b", 0, 0, 0.5], ["Ir", "8g", 0, 0.5, 0.1231]], "relaxed_in": "r²SCAN", "starting_structure": "a calculated one from the Alexandria database"}, "values": {"anisotropy_constant_MJ_per_m3": 0.98, "anisotropy_energy_meV_per_magnetic_atom": 0.71, "easy_axis": "[110]", "hard_axis": "[1 −1 0]", "direction_is_clear_of_the_k_point_error": true, "orbital_moments_μB": {"spins along [110]": {"W1": 0.0, "W2": -0.007, "Mn": 0.04}, "spins along c": {"W1": 0.002, "W2": 0.017, "Mn": 0.056}}}, "ground_state": {"method": "r²SCAN", "program": "dft", "energy_above_hull_meV_per_atom": 55, "magnetic_order": "antiferromagnetic"}, "notes_on_the_results": {"notes": ["Spin–orbit coupling is added to the collinear state by second variation. In r²SCAN the spin moments within atomic spheres are W1 ±0.05, Mn ±3.25 μB.", "The easiest direction is [110]. Spins along c cost 0.71 meV per magnetic atom more, and along [1 −1 0], the hardest, 1.67. The barrier between the first two is K = 0.98 MJ/m³, to within about 0.07 from the k-points and how they are summed. The order has less symmetry than the crystal, and this is for the domain whose spins are reversed by the shortest step along [1 −1 1] and kept by that along [111].", "In meV per magnetic atom, the energy along c less that along [110] is made of +0.84 from spin–orbit coupling in second variation with smearing, −0.11 from removing the smearing and −0.02 from the dipolar fields between the atoms (without a sample's shape). Half the change in each element's spin–orbit energy is W +1.82, Mn +0.18, Ir −1.34. That splits what two elements cause together equally between them, and would add up to the first part if second order were exact.", "Orbital moments are means over a site's atoms, projected on orthogonalised (Löwdin) atomic orbitals, in second variation, and positive where parallel to the atom's spin.", "The dipolar part is summed over the spin density of the run without spin–orbit coupling. It leaves out each atom's field on itself, taking an atom to be all the points that lie nearest to it.", "In its projected form, r²SCAN sees the spin density only along the direction that is being tested, so a tilt of the spins away from that direction has no exchange field.", "The finest k-mesh has 8,100 points. The directions' energies are summed on it by tetrahedra, which have no smearing but converge more slowly with the k-mesh. The density, the spin and orbital moments and the elements' shares have a Gaussian smearing of 0.1 eV. The PAW data and the cutoff, of 627 eV, are the defaults of the DFT code."]}, "run_times": {"this_property": ["r²SCAN single point (16 atoms, 300 k-points, spin-polarised): 49 s on 8 vCPUs (Intel Xeon).", "NumPy and SciPy, dipolar sum over the spin density: 8 s on 8 vCPUs (Intel Xeon).", "r²SCAN single point with force-theorem magnetic anisotropy, continued from the converged state, 2 runs (16 atoms, 300 k-points, spin-polarised): 12 min (2,400-point k-mesh for the non-self-consistent bands) and 25 min (8,100-point k-mesh for the non-self-consistent bands) on 8 vCPUs (Intel Xeon).", "Together these used 5.1 vCPU-hours."]}}